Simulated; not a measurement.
{"formula": "NbNi2Te3", "space_group": "P2_1/m", "property": "Bader charges", "method": {"name": "r²SCAN+rVV10, with Bader's analysis of the density", "program": "our DFT code", "known_error": "In our tests on over 100 crystals, our DFT code's and VASP's mean charges of an element differed by 0.01 e in the median, and by about 0.3 e at most, in perchlorates, where our DFT code's match a calculation with all the electrons."}, "notes": ["Sites are numbered by element in the order of the structure's list, and are given only where an element's atoms differ by 0.05 e or more.", "A Bader charge is not an oxidation state: in a salt it's usually smaller, and in an alloy it also counts how the atoms share the space.", "Our own script averages the atoms' charges, and gives any maximum of the density on a bond between two like atoms of a non-metal or metalloid to those atoms.", "Electrons between the atoms, as in an electride, count as an atom's unless the density has a maximum there.", "The values leave out spin–orbit coupling."], "values": {"mean_charges_e": {"Ni": -0.14, "Nb": 1.27, "Te": -0.33}, "charges_of_unlike_sites_e": {"Ni1": -0.23, "Ni2": -0.05, "Te1": -0.26, "Te2": -0.32, "Te3": -0.41}, "mean_basin_volumes_Å3": {"Ni": 12.9, "Nb": 14.4, "Te": 32.2}}, "structure": {"cell": {"a": 7.544, "b": 3.727, "c": 10.238, "beta": 108.09}, "sites": [["Ni", "2e", 0.0411, 0.25, 0.4327], ["Ni", "2e", 0.5938, 0.25, 0.0901], ["Nb", "2e", 0.2097, 0.25, 0.6999], ["Te", "2e", 0.5796, 0.25, 0.8391], ["Te", "2e", 0.7234, 0.25, 0.4981], ["Te", "2e", 0.949, 0.25, 0.1686]], "relaxed_in": "r²SCAN+rVV10", "starting_structure": "a calculated one, made by putting other elements into a structure from the Materials Project or the Crystallography Open Database and relaxing it with the learned potential PET-OMat"}, "ground_state": {"method": "r²SCAN+rVV10", "program": "our DFT code", "energy_above_hull_meV_per_atom": 0, "magnetic_order": "none"}, "run_times": {"this_property": ["Our DFT code, r²SCAN+rVV10 single point with Bader charges (12 atoms, 330 k-points): 24 s on 16 vCPUs (AMD EPYC)."]}}